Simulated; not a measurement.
{"formula": "ScCoGa3", "space_group": "Pm-3m", "property": "magnetic ground state among collinear orders", "method": {"name": "r²SCAN", "program": "dft", "known_error": "On metals of V to Ni other than oxides and halides in our tests, it told rightly whether a magnet has a net moment or is an antiferromagnet in 82 of 96, made strong magnets' net moments 14% too large on average, and gave moments to 13 of 22 that have no magnetic order. Its competing phases and elements may have used any of our builds. Put on one zero, their energies agreed within 0.13 meV per atom in nine of ten, but about one magnetic run in fifty ended in another state."}, "notes": ["The moments are spins alone, and a site's is that within a sphere whose radius is about 0.4 of its atom's shortest bond.", "Moments that are too large can reverse the polarisation's sign, as they do in iron.", "r²SCAN puts the magnetic metals Cr, Fe and Co too low in energy beside many of their compounds, so one that has been made can seem unstable, most of all where that element is among its competing phases.", "In our tests r²SCAN made most magnetic metals' net moments too large, a few by over half. A weak moment can be several times too large, and even a large one may not be real."], "caution": "Some of these results are doubtful; see the notes after them.", "structure": {"cell": {"a": 6.088}, "sites": [["Sc", "3c", 0, 0.5, 0.5], ["Co", "3d", 0.5, 0, 0], ["Ga", "1b", 0.5, 0.5, 0.5], ["Ga", "8g", 0.2149, 0.2149, 0.2149]], "relaxed_in": "r²SCAN", "starting_structure": "a calculated one, made by putting other elements into a structure from the Materials Project or the Crystallography Open Database and relaxing it with the learned potential PET-OMat"}, "values": {"magnetic_order": "ferrimagnetic", "kind_of_order_is_decided_in_this_method": true, "net_moment_μB_per_formula_unit": 0.3, "magnetisation_T": 0.047, "site_moments_μB": {"Sc": [0.06, -0.01], "Co": [0.86, -0.78]}, "spin_polarisation_at_fermi_level_percent": -7, "list_of_orders": [{"order": "the ground state's order (spins opposed in 2/3 of the Co–Co pairs at 4.30 Å and none at 6.08 Å)", "energy_meV_per_magnetic_atom": -9.7}, {"order": "no moments", "energy_meV_per_magnetic_atom": -1.7}, {"order": "spins opposed in 2/3 of the Co–Co pairs at 4.30 Å and 1/3 at 6.08 Å (0.5 μB on Co)", "energy_meV_per_magnetic_atom": -1.2}, {"order": "parallel spins (0.5 μB on Co)", "energy_meV_per_magnetic_atom": 0}]}, "ground_state": {"method": "r²SCAN", "program": "dft", "energy_above_hull_meV_per_atom": 19}, "notes_on_the_results": {"notes": ["By their coarse meshes of k-points, the list's energies can be several meV off.", "The polarisation is averaged over about 0.1 eV, and is negative since it favours the minority spin.", "Spins are opposed in 2/3 of the Co–Co pairs at 4.30 Å and in none at 6.09 Å. DFT often gives a metal weak moments that the real one lacks, so this one's may not be real.", "This is the lowest state found from five collinear starts. The list's distances and energies, per Co, are from rougher runs with fewer k-points, on the structure relaxed from parallel spins. With the two compared states relaxed and with the full k-points, this state lies 5.5 meV per Co below parallel spins.", "In its magnetic order, a distortion strains the crystal by up to 0.4%, which is averaged out in the structure that is given."]}}